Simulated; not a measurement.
{"formula": "Y12Co6Ni", "space_group": "Im-3", "property": "orbital make-up of the electronic states", "method": {"name": "r²SCAN, with Löwdin's projections of the states", "program": "our DFT code", "known_error": "In our tests on 61 crystals, our DFT code and VASP agreed within 0.05 eV on a centre and 1 point on a share nine times in ten, but another choice of orbitals often changes a share by 10 to 60% of itself, and typically moves a centre by 0.1 eV, or by 0.3 for an early metal's d and 0.7 for a metal's p."}, "notes": ["Our DFT code projects the states on free atoms' orbitals, made orthogonal by Löwdin's method, and our own script averages over energy, so counts and shares are approximate.", "The remaining notes are on the crystal's structure and ground state.", "r²SCAN puts the magnetic metals Cr, Fe and Co too low in energy beside many of their compounds, so one that has been made can seem unstable, most of all where that element is among its competing phases.", "r²SCAN can give a metal moments that are too large, or that the real one lacks, and can choose the wrong order."], "values": {"filled_shells": null, "shares_at_the_fermi_level_percent": null}, "structure": {"cell": {"a": 9.629}, "sites": [["Y", "24g", 0, 0.1903, 0.2984], ["Co", "12e", 0.1124, 0, 0.5], ["Ni", "2a", 0, 0, 0]], "relaxed_in": "r²SCAN", "starting_structure": "a calculated one from the Alexandria database"}, "ground_state": {"method": "r²SCAN", "program": "our DFT code", "energy_above_hull_meV_per_atom": 94, "magnetic_order": "ferrimagnetic"}, "notes_on_the_results": {"notes": ["A run for this analysis departs from the ground state's: a moment differs by 0.20 μB. So one of the two isn't converged, or they are in different states. For that reason its figures, which follow, don't count as the crystal's values. Filled states per atom, of the shells that this analysis covers, with their centre, and in brackets their mean energies around the 10% and the 90% mark: Y 4d, 2.1 electrons at −1.48 eV (−2.99 to −0.27); Co 3d, 7.9 electrons at −1.79 eV (−3.01 to −0.66); Ni 3d, 8.9 electrons at −1.09 eV (−1.47 to −0.71). Energies are from the Fermi level, and states are counted down to −12 eV, or −17 for Y 4d. A shell may have gaps between its marks, and a little weight in a distant band can pull either one far out. The d shell of Y is wide enough to take in part of its neighbours' states, so its count can be too high.", "A run for this analysis departs from the ground state's: a moment differs by 0.20 μB. So one of the two isn't converged, or they are in different states. For that reason its figures, which follow, don't count as the crystal's values. States at the Fermi level, per eV and per atom of each element: Y 4d 0.779, Co 3d 0.504 and Ni 3d 0.260. So the states there are 61% Y 4d, 20% Co 3d, 2% Ni 3d and 18% in other orbitals. The d shell of Y is wide enough to take in part of its neighbours' states, so its share can be too high. All the states, of both spins, per eV and atom: 0.808 at the Fermi level. Below it they average 0.962 over 0.3 eV and 1.501 over 1.5 eV, and above it 0.985 and 1.062. Within 1.5 eV of the Fermi level, and averaged over about 0.1 eV, that density is highest (2.82) at −1.10 eV, and stays above half of that from −2.38 to −0.88 eV, which reaches beyond those 1.5 eV. It is lowest (0.63) at +0.55 eV."]}, "run_times": {"this_property": ["Our DFT code, r²SCAN single point with density of states, 4 runs (19 atoms, 10×10×10 k-mesh for the density of states, spin-polarised): from 2.4 min (5×5×5 k-mesh) to 9.3 min (8×8×8 k-mesh) on 16 vCPUs (Intel Xeon), summing to 22 min."]}}